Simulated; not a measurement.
{"formula": "Be2C", "space_group": "Fm-3m", "property": "the elastic constants, and the bulk, shear and Young's moduli", "method": {"name": "small strains, starting from the crystal as relaxed in BEEF-vdW", "program": "VASP 6.6.1", "run_in": "BEEF-vdW", "as_run": ["VASP strained the relaxed crystal, in BEEF-vdW."], "in_general": "The cell is strained slightly along each independent direction, its atoms are relaxed, and the elastic constants are read from the stresses, in the ground state's own method and magnetic order. The moduli are Hill's means for a dense polycrystal at 0 K. They say how a perfect crystal gives at first, and nothing of when it yields or breaks. Our DFT code, VASP or ABINIT gives the forces and stresses, and our own scripts fit the constants to them. Outside our DFT code they also relax the atoms, and they correct VASP's stress for its cutoff."}, "notes": ["VASP strained the relaxed crystal, in BEEF-vdW."], "values": {"bulk_modulus_in_GPa": 209, "shear_modulus_in_GPa": 239, "Young's_modulus_in_GPa": 519}, "structure": {"cell": {"a": 4.328}, "sites": [["Be", "8c", 0.25, 0.25, 0.25], ["C", "4a", 0, 0, 0]], "relaxed_in": "BEEF-vdW", "starting_structure": "a measured one from the Crystallography Open Database"}, "notes_on_the_results": {"notes": ["Elastic constants in GPa (atoms relaxed under strains of about 1%): C₁₁ = 585, C₁₂ = 20.7, C₄₄ = 214.", "A polycrystal, by Hill's mean: bulk modulus 209 GPa, shear modulus 239 GPa, Young's modulus 519 GPa, Poisson's ratio 0.09."]}, "run_times": {"this_calculation": ["The learned potential PET-OMat, finite-difference Hessian to precondition DFT's relaxation, 2 runs (3 atoms): 10 to 13 s each on 4 vCPUs (AMD EPYC).", "VASP, BEEF-vdW relaxation in a fixed cell for the elastic constants, 2 runs (3 atoms, 10×10×10 k-mesh, 3 steps): 31 to 38 s each on 16 vCPUs.", "Together these used 20 vCPU-minutes."]}}